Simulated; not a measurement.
{"formula": "MgIn2SnBr6", "space_group": "R3", "property": "band gap", "method": {"name": "HSE06, without phonons or spin–orbit coupling, but for the values that name the coupling", "program": "dft", "known_error": "In our tests on 31 oxides and halides of Zn, Cd, Ga, In, Ge, Sn or Sb, HSE06's gap was nearly always narrower than the measured one, by 0.55 eV on average."}, "notes": ["HSE06's band edges were sought on its k-mesh, at points where the ground state's bands lie at or near their edges, and where its own levels pointed to a narrower gap. So a place that symmetry doesn't fix is usually taken from those bands, and is only rough.", "The change that spin–orbit coupling makes to the gap is from HSE06 made self-consistent with it.", "Coordinates of k are in the reciprocal axes of the conventional cell."], "values": {"band_gap_eV": 3.35, "gap_type": "indirect", "valence_top_at": "near k = (0.07, 0.54, 0.18)", "conduction_bottom_at": "zone-boundary point k = (0.5, 0, 0.5)", "least_direct_gap_eV": 3.42, "least_direct_gap_at": "zone-boundary point k = (0.5, 0, 0.5)", "band_gap_with_spin_orbit_eV": 3.28, "least_direct_gap_with_spin_orbit_eV": 3.36}, "structure": {"cell": {"a": 7.79, "c": 18.38}, "sites": [["Mg", "3a", 0, 0, 0], ["In", "3a", 0, 0, 0.228], ["In", "3a", 0, 0, 0.7288], ["Sn", "3a", 0, 0, 0.4993], ["Br", "9b", 0.0311, 0.6014, 0.7543], ["Br", "9b", 0.0929, 0.3474, 0.5903]], "relaxed_in": "r²SCAN+rVV10", "starting_structure": "a calculated one from the Alexandria database"}, "ground_state": {"method": "r²SCAN+rVV10", "program": "dft", "energy_above_hull_meV_per_atom": 70, "band_gap_eV": 2.98, "band_gap_with_spin_orbit_eV": 2.91, "magnetic_order": "none"}, "notes_on_the_results": {"notes": ["At their nearest, the two edges' k-points lie 0.25 Å⁻¹ apart."]}, "run_times": {"this_property": ["HSE06 single point with band energies, 2 runs (10 atoms): 18 s (16 k-points, bands at 2 k-points) and 20 s (3×3×3 k-mesh, bands at 4 k-points) on 16 vCPUs (Intel Xeon).", "HSE06+SOC single point with band energies (10 atoms, 16 k-points, bands at 2 k-points): 2.6 min on 16 vCPUs (Intel Xeon).", "Together these used 52 vCPU-minutes."]}}